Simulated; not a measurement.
{"formula": "HfCl2", "space_group": "P2_1/m", "property": "relaxed structure and formation energy", "method": {"name": "r²SCAN+rVV10", "program": "dft", "known_error": "On layered crystals in our tests, it missed measured formation enthalpies by 0.08 eV per atom and volumes by 1.9% on average. Its competing phases and elements may have used any of our builds. Put on one zero, their energies agreed within 0.13 meV per atom in nine of ten, but about one magnetic run in fifty ended in another state."}, "notes": ["A learned potential took the relaxation's first steps, and DFT finished it. No distortion of lower symmetry was looked for, except any that an order of spins or orbitals brings, so the crystal may be unstable against one.", "The values with spin–orbit coupling rest on a further run, with no atom moved. All the others leave it out.", "The hull is built from a list of measured and predicted phases of these elements, in the same method. Most of those were relaxed by a learned potential and then loosely by DFT, which in a few left the potential's cell as it was.", "In our tests the cohesive energies of 22 transition metals missed by 0.4 eV per atom on average, and a compound carries its elements' errors in proportion.", "A label such as Hf1 counts that element's sites, in the structure's order.", "The formation energy is relative to hcp Hf and Cl₂ molecules."], "caution": "Some of these results are doubtful; see the notes after them.", "values": {"formation_energy_eV_per_atom": -1.817, "energy_above_hull_meV_per_atom": 68, "cohesive_energy_eV_per_atom": 4.92, "band_gap_eV": 0.88, "gap_is_direct": true, "least_direct_gap_eV": 0.88, "density_g_per_cm3": 6.37, "volume_Å3_per_atom": 21.66, "magnetic_order": "none", "formation_energy_with_spin_orbit_eV_per_atom": -1.811, "band_gap_with_spin_orbit_eV": 0.88, "least_direct_gap_with_spin_orbit_eV": 0.88, "dimensions_of_bonding": 2, "is_polar": false, "nearest_neighbours_Å": {"Hf–Cl": 2.59}, "neighbours": {"Hf1": "6 Cl at 2.59 to 2.67 Å and 4 Hf (2 at 2.92 and 2 at 3.25 Å) [HfCl₆ octahedron, angles 77 to 112°]", "Hf2": "6 Cl at 2.59 to 2.68 Å and 4 Hf (2 at 2.92 and 2 at 3.25 Å) [HfCl₆ octahedron, angles 77 to 112°]", "Cl1": "3 Hf (2 at 2.62 and 1 at 2.68 Å)", "Cl2": "3 Hf (2 at 2.59 and 1 at 2.61 Å)", "Cl3": "3 Hf (2 at 2.62 and 1 at 2.67 Å)", "Cl4": "3 Hf (2 at 2.59 and 1 at 2.61 Å)"}, "lowest_mixture_of_other_formulas": [{"formula": "HfCl4", "space_group": "P2/c", "share_of_atoms": 0.556, "formation_energy_eV_per_atom": -2.168, "structure_is_from": "the Materials Project"}, {"formula": "HfCl", "space_group": "R-3m", "share_of_atoms": 0.444, "formation_energy_eV_per_atom": -1.532, "structure_is_by_analogy": true}], "energy_above_that_mixture_meV_per_atom": 68}, "structure": {"cell": {"a": 6.095, "b": 3.251, "c": 13.207, "beta": 96.53}, "sites": [["Hf", "2e", 0.198, 0.25, 0.4963], ["Hf", "2e", 0.6998, 0.25, 0.0042], ["Cl", "2e", 0.0998, 0.25, 0.1112], ["Cl", "2e", 0.3861, 0.25, 0.8526], ["Cl", "2e", 0.544, 0.25, 0.3887], ["Cl", "2e", 0.9562, 0.25, 0.6472]], "relaxed_in": "r²SCAN+rVV10", "before_relaxation": {"source": "a guess, made by putting other elements into a known structure and scaling its cell", "space_group": "P2_1/m", "cell": {"a": 6.328, "b": 3.471, "c": 13.858, "beta": 95.66}, "sites": [["Hf", "2e", 0.188, 0.25, 0.4969], ["Hf", "2e", 0.6892, 0.25, 0.0036], ["Cl", "2e", 0.1031, 0.25, 0.1095], ["Cl", "2e", 0.3881, 0.25, 0.8528], ["Cl", "2e", 0.5545, 0.25, 0.3901], ["Cl", "2e", 0.9498, 0.25, 0.6473]]}}, "notes_on_the_results": {"notes": ["Through its 6 Cl, each Hf shares edges with 6 Hf.", "The strongest bonds, judged by their lengths, form layers, and the shortest contact between those is Cl–Cl at 3.55 Å.", "Another structure of this formula, one built by analogy with a form of ZrCl₂, in space group R3m, lies 55 meV per atom below the crystal. That structure has a formation energy of −1.872 eV per atom and 20.7 Å³ per atom, and is listed with 3 atoms in its primitive cell. On its own mesh of k-points, that structure's gap is 1.1 eV in r²SCAN+rVV10.", "No lower state came from starting with parallel or opposed spins.", "The band gap is direct, at a point near k = (0, 0.2, 0.06). Here k is in the reciprocal axes of the conventional cell.", "At its size, the gap in r²SCAN+rVV10 is typically 20 to 40% too narrow, by our tests, and can be under half the real one."]}, "run_times": {"relaxation_and_ground_state": ["The learned potential PET-MAD, first guess at the structure, which DFT may not use (12 atoms): 17 s on 4 vCPUs (AMD EPYC).", "r²SCAN+rVV10 single point, 4 runs (12 atoms): from 10 s (48 k-points, light settings) to 47 s (40 k-points, spin-polarised) on 4 vCPUs (Intel Xeon), summing to 92 s.", "r²SCAN+rVV10 single point (12 atoms, 144 k-points): 11 s on 16 vCPUs (Intel Xeon).", "r²SCAN+rVV10 relaxation, 2 runs (12 atoms): 13 s (144 k-points, 2 steps) and 20 s (80 k-points, 9 steps) on 16 vCPUs (Intel Xeon).", "r²SCAN+rVV10 single point with band energies, 2 runs (12 atoms, 80 k-points): 9 s (bands at 163 k-points) and 12 s (bands at 45 k-points) on 16 vCPUs.", "r²SCAN+rVV10 single point with band energies (12 atoms, 80 k-points, bands at 17 k-points): 18 s on 4 vCPUs (Intel Xeon).", "r²SCAN+rVV10+SOC single point with band energies (12 atoms, 48 k-points, bands at 16 k-points): 24 s on 16 vCPUs (Intel Xeon).", "Together these used 32 vCPU-minutes."]}}